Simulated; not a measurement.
{"formula": "InGaSn2S5", "space_group": "Cmc2_1", "property": "Mössbauer parameters", "of": {"nucleus": "119Sn"}, "method": {"name": "r²SCAN+rVV10", "program": "dft", "known_error": "In our tests its isomer shifts missed 27 measured ones by 0.12 mm/s on average, and its splittings were typically a quarter off, and too large for tin(II)."}, "notes": ["The parameters are for atoms at rest. Velocities are for the γ ray of 23.87 keV. The splitting has the sign of eQVzz, for the excited level's tabulated quadrupole moment Q of −132 mb (Stone, IAEA, INDC(NDS)-0833, 2021). A site's number counts its element's sites in the structure's order.", "The isomer shift is against CaSnO₃ or SnO₂, from the density at the nucleus by a straight line that is fitted to the measured shifts of 27 sites. How well it ranks similar crystals hasn't been tested.", "Spin–orbit coupling is left out, which can move the gradients at and beside In and Sn. In our tests it moved some heavy elements' by next to nothing, and Bi's in Bi₂Se₃ by over half."], "caution": "The crystal's structure or ground state is in some doubt; see the notes after the results.", "structure": {"cell": {"a": 3.765, "b": 17.27, "c": 12.643}, "sites": [["In", "4a", 0, 0.1982, 0], ["Ga", "4a", 0, 0.4501, 0.4009], ["Sn", "4a", 0, 0.127, 0.2977], ["Sn", "4a", 0, 0.1377, 0.6431], ["S", "4a", 0, 0.0384, 0.0069], ["S", "4a", 0, 0.2939, 0.646], ["S", "4a", 0, 0.3201, 0.3589], ["S", "4a", 0, 0.3484, 0.997], ["S", "4a", 0, 0.479, 0.7529]], "relaxed_in": "r²SCAN+rVV10", "starting_structure": "a calculated one from the Alexandria database"}, "values": {"sites": {"Sn1": {"isomer_shift_mm_per_s": 3.76, "quadrupole_splitting_mm_per_s": -1.45, "Vzz_1e21_V_per_m2": 17.0, "asymmetry": 0.4, "Vzz_axis": "at 90° to its shortest bond (to S)"}, "Sn2": {"isomer_shift_mm_per_s": 3.49, "quadrupole_splitting_mm_per_s": 1.15, "Vzz_1e21_V_per_m2": -13.3, "asymmetry": 0.5, "Vzz_axis": "at 52° to its shortest bond (to S)"}}, "mean_isomer_shift_mm_per_s": 3.63}, "ground_state": {"method": "r²SCAN+rVV10", "program": "dft", "energy_above_hull_meV_per_atom": 18, "magnetic_order": "none"}, "notes_on_the_results": {"notes": ["By Löwdin's projections, Sn1's valence shell holds 1.87 s and 1.56 p electrons, of which the p orbital along the axis of Vzz holds 0.43 electrons, and the two across it 0.57 each on average; Sn2's valence shell holds 1.82 s and 1.67 p electrons, of which the p orbital along the axis of Vzz holds 0.66 electrons, and the two across it 0.50 each on average. These counts move charge from anions to cations, so they compare only between sites with like neighbours, and to about 0.03 electron. In our tests an imbalance of under 0.2 electron followed the gradient poorly. In a few test crystals an s electron was worth about +3.6 mm/s of shift, and a p electron −0.4.", "The remaining notes are on the crystal's structure and ground state.", "At its size, the gap in r²SCAN+rVV10 is typically 20 to 40% too narrow, by our tests, and can be under half the real one."]}, "run_times": {"this_property": ["r²SCAN+rVV10 single point with electric field gradients (18 atoms, 120 k-points): 14 s on 16 vCPUs (AMD EPYC).", "r²SCAN+rVV10 single point (18 atoms, 120 k-points): 27 s on 16 vCPUs (AMD EPYC).", "Together these used 11 vCPU-minutes."]}}